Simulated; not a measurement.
{"step": "CCHCH2CCCHCHC* → CCH2CHC* + CCHCHC*", "covered_by": "CN*, 2 in the cell, or 2.0 a nm²", "face": "Ru(0001)", "about": "Part of a network of reactions for the thermal atomic layer deposition of Ru on itself. The slab was cut from the crystal at rev-vdW-DF2's lattice (a = 2.711, c = 4.276 Å), and is 6.4 Å thick, with its lowest 50% of atoms held. In rev-vdW-DF2's tests of this slab with Cl, CO and an adatom, a finer k-mesh than the energies' moved an energy of adsorption by up to 0.01 eV (0.5%), a wider cell (where the site was the same) by 0.01 eV (0.6%), and more held layers by 0.07 eV (3.3%), where the percentages are of those energies' mean size.", "method": "Plane-wave PAW DFT in our DFT code. rev-vdW-DF2 made the structures and vibrations, from starts that learned potentials proposed, and r²SCAN+rVV10, optB88-vdW and RPBE are single points on those structures. optB88-vdW is close kin to rev-vdW-DF2, so their agreement shows little. RPBE has no dispersion, so it binds large fragments too weakly, to the slab and to each other. A star marks what is adsorbed. Energies are electronic, with no zero-point energy unless they say so. PET-MAD ran with D3 dispersion. The slab is Ru64, with its lowest 32 atoms held, in a cell of 1.02 nm² by 22.5 Å, with a dipole correction. Its k-mesh is 2×2 shifted for structures and 3×3 shifted for energies, which are extrapolated from a Gaussian smearing of 0.2 eV. Each energy had a search for lower electronic states. rev-vdW-DF2's also tested for a magnet, and the other methods have spin only where it found one. In a bond or a structure the slab's atoms are marked (s) and the layer's (l), and z is from the slab's highest atom under the layer alone. Atoms count as bonded within 1.22 times the sum of their covalent radii plus 0.1 Å, and hollows of different stacking aren't told apart. Wavenumbers are with the slab held still, so by the reduced mass the stretch of a bond to one of its atoms is too low, by up to about half where that atom is much the lighter. The layer is held still too, so the stretch of a heavy atom's bond to one of its light atoms can be several times too low. The layer's copies are spectators, and whatever the equation names is added to them. Every structure has that same count, which stay whole on the slab but are arranged anew, and its energy is taken against the layer alone, as its own search arranged it, which needn't be the lowest way. What is added can squeeze the spectators into the rest of a small cell, which can cost more than on a wide face at this coverage. Only a metal atom that is added, bare or in a complex, may bond to spectators, and not if one of its ligands is their like. Any other bond to one counts as another species, and so as another step. Whether such a layer would form, or last at a process's temperature, isn't tested here. Each reactant and product is at its lowest found, in a cell of its own with the whole layer.", "the_layer_alone_in_rev-vdW-DF2": {"copies_by_their_bonds": {"C to 3 Ru; N to 2 Ru": 2}}, "search": "The learned potential PET-MAD began 18 scans and 40 guesses with the bonds half made, tried tops in 64 further arrangements of the spectators, and refined the lowest. DFT tried 3 of its lowest paths, and a lower one may exist. Moves between sites, of the spectators too, are taken to be faster than the step.", "known_errors": ["Against 15 barriers of small molecules on Ru, Rh, Ir and NiAl, derived from measurements (three are those of functionals that match molecular beams, one of them RPBE), the mean absolute error was 0.41 eV (46% of the mean size) in rev-vdW-DF2, 0.50 (55%) in r²SCAN+rVV10, 0.35 (39%) in optB88-vdW and 0.16 (18%) in RPBE. On average rev-vdW-DF2 put the 7 from the gas 0.56 eV (77%) too low, the 5 splittings on the surface 0.29 eV (31%) too low and the 3 recombinations 0.28 eV (22%) too high. In rev-vdW-DF2, 29 differences between them of over 0.2 eV (0.87 on average) were 58% off, and 86% had the right sign. So rev-vdW-DF2 missed our pass mark (0.2 eV and 25%, with differences under 50% off and 85% right in sign). RPBE met it. Trends between faces are barely tested. No measured case had a halogen, a precursor or a large ligand, or was on Mo or a silicide.", "That check is of clean faces. Among spectators only two values were checked, water's binding among O on Ru and CO's barrier to burning among O on Rh (with 0.44 of a layer, against the measured 0.5), and the mean absolute error was 0.18 eV (20% of the mean size) in rev-vdW-DF2, 0.33 (37%) in r²SCAN+rVV10, 0.18 (21%) in optB88-vdW and 0.27 (30%) in RPBE. These are too few for a pass.", "A lower arrangement may exist. A fragment that is no step's reactant has seldom had such a start.", "Of 161 random states and tops on covered faces, a search twice as long from another seed found one lower by over 0.1 eV for 29 (18%), by 1.12 eV at most, and only a higher one for 25. It found one for 1 of the 2 that had none.", "In 14 random cases with no spin in the narrower cells, VASP's r²SCAN+rVV10 gave the saddles' heights over their two ends within 0.008 eV of this program's on average (1.0% of their mean size), and 0.04 eV at worst."], "outcome": "The top is a saddle that was converged on DFT's forces, with a negative curvature along its mode. DFT relaxations from its two sides gave the structures before and after it. Those could stop at 0.05 eV/Å, so either may be a shelf and no true minimum.", "top_above_the_reactants_eV": {"covered": {"rev-vdW-DF2": 0.87, "r²SCAN+rVV10": 0.89, "optB88-vdW": 0.9, "RPBE": 0.89, "range": "0.03 eV, 3% of their mean size (0.03 eV without RPBE)"}, "clean": {"rev-vdW-DF2": 0.86, "r²SCAN+rVV10": 0.9, "optB88-vdW": 0.92, "RPBE": 0.88}}, "top_above_the_products_eV": {"covered": {"rev-vdW-DF2": 1.33, "r²SCAN+rVV10": 1.43, "optB88-vdW": 1.31, "RPBE": 1.4, "range": "0.12 eV, 9% of their mean size (0.12 eV without RPBE)"}, "clean": {"rev-vdW-DF2": 1.36, "r²SCAN+rVV10": 1.49, "optB88-vdW": 1.36, "RPBE": 1.42}}, "reaction_energy_eV": {"covered": {"rev-vdW-DF2": -0.46, "r²SCAN+rVV10": -0.54, "optB88-vdW": -0.41, "RPBE": -0.52, "range": "0.13 eV, 27% of their mean size (0.13 eV without RPBE)", "signs": "agree"}, "clean": {"rev-vdW-DF2": -0.5, "r²SCAN+rVV10": -0.59, "optB88-vdW": -0.45, "RPBE": -0.54}}, "rise_of_the_top_from_the_clean_face_eV": {"rev-vdW-DF2": 0.12, "r²SCAN+rVV10": 0.16, "optB88-vdW": 0.11, "RPBE": 0.2, "range": "0.09 eV, 61% of their mean size (0.05 eV without RPBE)", "signs": "agree"}, "rates": {"about": "By transition-state theory, at kT/h over the highest in free energy of the top and the two sides, with no tunnelling, diffusion or count of equivalent paths. Where two fragments meet, a constant is per site, and is to be multiplied by both coverages. The adsorbate's atoms vibrate harmonically on a rigid slab, with imaginary modes and those under 50 cm⁻¹ raised to that, which understates the entropy of what is loosely bound. They leave out the layer's own vibrations and the entropy of its arrangements.", "°C": [200, 300, 400], "forward": {"rev-vdW-DF2_zero_point_change_to_the_top_eV": -0.07, "rev-vdW-DF2_prefactor_over_the_top_at_300_°C_per_s": "8.4e+12", "log10_rate_constant_per_s": {"rev-vdW-DF2": [4.4, 5.9, 7.0], "r²SCAN+rVV10": [4.1, 5.7, 6.8], "optB88-vdW": [4.1, 5.7, 6.8], "RPBE": [4.2, 5.8, 6.9], "range": [0.3, 0.2, 0.2], "range_without_RPBE": [0.3, 0.2, 0.2]}}, "backward": {"rev-vdW-DF2_zero_point_change_to_the_top_eV": -0.02, "rev-vdW-DF2_prefactor_over_the_top_at_300_°C_per_s": "8.8e+12", "log10_rate_constant_per_s": {"rev-vdW-DF2": [-1.0, 1.5, 3.2], "r²SCAN+rVV10": [-2.1, 0.6, 2.4], "optB88-vdW": [-0.8, 1.6, 3.3], "RPBE": [-1.8, 0.8, 2.6], "range": [1.3, 1.0, 0.9], "range_without_RPBE": [1.3, 1.0, 0.9]}}}, "in_rev-vdW-DF2": {"apart": {"CCHCH2CCCHCHC*": "C to 3 Ru (×2); C to 1 Ru (×3); C to 2 Ru (×2)", "CCH2CHC*": "C to 3 Ru (×2); C to 1 Ru", "CCHCHC*": "C to 3 Ru (×2); C to 1 Ru (×2)"}, "along_the_path": {"before": {"eV_against_the_top_on_the_structures_mesh": -0.88, "parting_C6–C7_Å": 1.4, "bonded": "C to 3 Ru (×2); C to 1 Ru (×3); C to 2 Ru (×2)"}, "top": {"eV_against_the_top_on_the_structures_mesh": 0.0, "parting_C6–C7_Å": 1.9, "bonded": "C to 3 Ru (×3); C to 1 Ru (×3); C to 2 Ru"}, "after": {"eV_against_the_top_on_the_structures_mesh": -1.24, "parting_C6–C7_Å": 2.78, "bonded": "C to 3 Ru (×4); C to 1 Ru (×3)"}}, "at_the_top": {"bonds_to_the_slab_Å": {"C1–Ru(s)": [1.99, 2.0, 2.1], "C2–Ru(s)": [2.34], "C4–Ru(s)": [2.36], "C6–Ru(s)": [2.04, 2.09, 2.25], "C7–Ru(s)": [1.99, 2.0], "C11–Ru(s)": [2.24], "C13–Ru(s)": [2.0, 2.06, 2.09]}, "own_bonds_Å": {"C1–C2": 1.42, "C2–C4": 1.47, "C4–C6": 1.42, "C6–C7": 1.9, "C7–C8": 1.51, "C8–C11": 1.54, "C11–C13": 1.42}, "bader_charge_e": -1.58, "bader_charges_e": {"C1": -0.47, "C2": -0.07, "C4": -0.04, "C6": -0.44, "C7": -0.35, "C8": 0.06, "C11": -0.1, "C13": -0.47}, "work_function_eV": {"the_layer_alone": 5.67, "with_it": 4.88}, "wavenumbers_cm-1": "539i 155 196 214 281 294 361 374 384 420 449 454 482 519 532 552 564 731 759 787 828 864 919 966 1034 1127 1135 1186 1195 1198 1278 1312 1348 1397 2914 2961 3015 3034 3046", "to_the_nearest_spectators_Å": ["H12–N(l) 2.90", "C13–C(l) 4.46"], "structure_Å": "C1 0.00 0.00 1.28; C2 -1.14 -0.03 2.14; H3 -1.30 -0.81 2.89; C4 -1.96 1.19 2.17; H5 -2.79 1.25 2.89; C6 -1.55 2.32 1.41; C7 -2.67 3.85 1.43; C8 -2.89 4.72 2.65; H9 -2.04 4.64 3.34; H10 -3.81 4.41 3.19; C11 -3.00 6.18 2.15; H12 -2.34 6.88 2.67; C13 -4.02 6.71 1.33; Ru(s) -1.38 -0.91 -0.02; Ru(s) 0.04 1.53 0.02; Ru(s) -4.04 8.46 0.18; Ru(s) -2.73 1.41 -0.05; Ru(s) -1.25 3.78 0.02; Ru(s) -4.07 3.71 0.01; Ru(s) -2.63 6.14 -0.06; Ru(s) -5.39 6.09 0.00; N(l) 0.05 8.34 1.89; C(l) -8.06 4.82 1.42"}}, "run_times": ["a search for a fragment's layers with the learned potential PET-MAD (92 atoms): 2,597 s on 16 vCPUs (AMD EPYC).", "anneals by molecular dynamics, and relaxations with a learned potential, and not DFT (68 atoms): 94 s on one shared H100.", "relaxations with a learned potential, and not DFT (68 atoms): 1 s on one shared H100.", "rev-vdW-DF2 relaxation of a slab in our DFT code, 5 runs (68 atoms): 43 to 53 s each on 16 vCPUs (AMD EPYC).", "rev-vdW-DF2 single point on a slab in our DFT code, with a search for lower electronic states, 3 runs (68 to 81 atoms): 35 to 419 s each on 16 vCPUs (AMD EPYC, Intel Xeon).", "a search for a fragment's poses with the learned potential PET-MAD (77 atoms): 911 s on 16 vCPUs (Intel Xeon).", "a search for a step's saddles with the learned potential PET-MAD, 2 runs (77 to 81 atoms): 376 to 1,186 s each on 16 vCPUs (AMD EPYC, Intel Xeon).", "a search for a fragment's poses among spectators with the learned potential PET-MAD (81 atoms): 404 s on 16 vCPUs (AMD EPYC).", "rev-vdW-DF2 search for a saddle and its ends in our DFT code, with the learned potential PET-MAD choosing the steps (81 atoms): 546 s on 16 vCPUs (AMD EPYC).", "r²SCAN+rVV10 single point on a slab in our DFT code, with a search for lower electronic states, 2 runs (68 to 81 atoms): 127 to 154 s each on 16 vCPUs (AMD EPYC).", "optB88-vdW single point on a slab in our DFT code, with a search for lower electronic states, 2 runs (68 to 81 atoms): 64 to 72 s each on 16 vCPUs (Intel Xeon).", "RPBE single point on a slab in our DFT code, with a search for lower electronic states, 2 runs (68 to 81 atoms): 33 to 58 s each on 16 vCPUs (AMD EPYC).", "rev-vdW-DF2 force constants of an adsorbate by finite differences in our DFT code, 3 runs (81 atoms): 401 to 915 s each on 16 vCPUs (AMD EPYC, Intel Xeon)."]}